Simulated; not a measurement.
{"formula": "CuGaS2", "space_group": "I-42d", "property": "the elastic constants, and the bulk, shear and Young's moduli", "method": {"name": "small strains, starting from the crystal as relaxed in BLYP", "program": "our DFT code", "run_in": "BLYP", "as_run": ["Our DFT code strained the relaxed crystal, in BLYP."], "in_general": "The cell is strained slightly along each independent direction, its atoms are relaxed, and the elastic constants are read from the stresses, in the ground state's own method and magnetic order. The moduli are Hill's means for a dense polycrystal at 0 K. They say how a perfect crystal gives at first, and nothing of when it yields or breaks. Our DFT code, VASP or ABINIT gives the forces and stresses, and our own scripts fit the constants to them. Outside our DFT code they also relax the atoms, and they correct VASP's stress for its cutoff."}, "notes": ["Our DFT code strained the relaxed crystal, in BLYP."], "values": {"bulk_modulus_in_GPa": 62, "shear_modulus_in_GPa": 35, "Young's_modulus_in_GPa": 88}, "structure": {"cell": {"a": 5.484, "c": 10.842}, "sites": [["Cu", "4a", 0, 0, 0], ["Ga", "4b", 0, 0, 0.5], ["S", "8d", 0.2506, 0.25, 0.125]], "relaxed_in": "BLYP", "starting_structure": "a measured one from the Crystallography Open Database"}, "notes_on_the_results": {"notes": ["Elastic constants in GPa (atoms relaxed under strains of about 1%, x along a and y in the plane of a and b): C₁₁ = 91.2, C₁₂ = 46.9, C₁₃ = 47.7, C₃₃ = 92.1, C₄₄ = 47.1, C₆₆ = 47.0.", "A polycrystal, by Hill's mean: bulk modulus 62.2 GPa, shear modulus 34.7 GPa, Young's modulus 87.8 GPa, Poisson's ratio 0.26."]}, "run_times": {"this_calculation": ["Our DFT code, BLYP relaxation in a fixed cell for the elastic constants, 4 runs (8 atoms, 13×13×13 k-mesh): from 66 s (4 steps) to 68 s (5 steps) on 16 vCPUs, summing to 4.5 min."]}}